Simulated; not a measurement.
{"formula": "BaHgS2", "space_group": "Pmc2_1", "property": "relaxed structure and ground state", "method": {"name": "HSEsol", "program": "dft", "in_general": "The crystal is relaxed with density functional theory in a plane-wave PAW code, using HSEsol, a hybrid of PBEsol with a quarter of exact exchange at short range, with spin. DFT starts from a learned potential's guess (PET-MAD or PET-OMat) where that lies near the starting structure, and from the starting structure too where the guess goes far. A few collinear magnetic orders are tried wherever a moment survives, and the relaxation keeps the starting symmetry unless such an order lowers it. All this is at 0 K, for perfectly ordered crystals, without zero-point energy, spin–orbit coupling, a Hubbard U or long-range dispersion forces. Here r²SCAN relaxes each crystal first and searches its magnetic orders. HSEsol then relaxes it again on a coarser k-mesh, and its energy is corrected to the usual mesh by the change that r²SCAN shows between the two. In HSE06, where we tested it, that leaves an error of about 2 meV per atom in an insulator, and up to 20 in a metal. Where both functionals give a crystal no moments and a gap of over 0.15 eV, and r²SCAN shows that the coarser mesh displaces its structure, that is corrected in the same way.", "caveats": ["HSEsol keeps HSE06's screening length, which HSE06's authors chose partly by its agreement with 13 solids' measured band gaps, and this crystal may have been among them."]}, "structure": {"cell": {"a": 4.192, "b": 14.268, "c": 7.294}, "sites": [["Ba", "2a", 0, 0.1014, 0], ["Ba", "2a", 0, 0.3905, 0.3235], ["Hg", "2b", 0.5, 0.1411, 0.5062], ["Hg", "2b", 0.5, 0.3522, 0.838], ["S", "2a", 0, 0.222, 0.6143], ["S", "2b", 0.5, 0.0163, 0.2751], ["S", "2b", 0.5, 0.2625, 0.1051], ["S", "2b", 0.5, 0.4689, 0.6144]], "relaxed_in": "HSEsol", "starting_structure": "a measured one from the Crystallography Open Database", "before_relaxation": {"space_group": "Pmc2_1", "cell": {"a": 4.217, "b": 14.409, "c": 7.335}, "sites": [["Ba", "2a", 0, 0.102, 0], ["Ba", "2a", 0, 0.391, 0.3233], ["Hg", "2b", 0.5, 0.1409, 0.5019], ["Hg", "2b", 0.5, 0.351, 0.8359], ["S", "2a", 0, 0.222, 0.6129], ["S", "2b", 0.5, 0.0164, 0.2757], ["S", "2b", 0.5, 0.2628, 0.1047], ["S", "2b", 0.5, 0.4682, 0.6138]]}}, "values": {"volume_Å3_per_atom": 27.27, "density_g_per_cm3": 6.12, "formation_energy_eV_per_atom": -1.361, "band_gap_eV": 1.94, "least_direct_gap_eV": 2.01, "magnetic_order": "none"}, "measured": ["Measured at an unlisted temperature: a = 4.217 Å, b = 14.409 Å and c = 7.335 Å (Wu et al., Inorganic Chemistry, 2015; COD 4342638). The relaxed volume is 2.1% smaller. In the measured cell, the relaxed fractional coordinates put every atom within 0.03 Å of its measured place."], "notes_on_the_results": {"notes": ["Relaxed BaHgS₂: space group Pmc2_1, 16 atoms in the primitive cell, 27.27 Å³ per atom, 6.12 g/cm³", "Neighbours: Ba1 has 7 S (4 at 3.15, 2 at 3.20 and 1 at 3.30 Å). Ba2 has 7 S at 3.19 to 3.28 Å. Hg1 has 4 S (1 at 2.45, 2 at 2.52 and 1 at 2.98 Å) [HgS₄, with angles of 85, 98, 113 and 123°; 1 more S at 3.40 Å]. Hg2 has 5 S (2 at 2.33, 2 at 3.24 and 1 at 3.25 Å, the nearest two 168° apart). S1 has 4 Hg (2 at 2.52 and 2 at 3.24 Å, the nearest two 113° apart) and 2 Ba at 3.21 and 3.30 Å. S2 and S4 have 2 Hg (1 at 2.33 to 2.45 and 1 at 2.98 to 3.25 Å) and 4 Ba at 3.15 to 3.28 Å. S3 has 1 Hg at 2.33 Å and 4 Ba at 3.20 Å. The shortest Hg–Hg distance is 3.86 Å.", "Formation energy: −1.361 eV per atom, from bcc Ba (space group Im-3m), solid Hg (space group R-3m) and orthorhombic S₈ (space group Fddd).", "Magnetism: no moments.", "r²SCAN had relaxed the crystal to 28.45 Å³ per atom.", "Band gap (HSEsol): 1.94 eV, indirect, from a point near k = (0.05, 0, 0) to the zone-boundary point k = (0, 0.5, 0). At their nearest, the two edges' k-points lie 0.23 Å⁻¹ apart. The least direct gap is 2.01 eV, at the zone-boundary point k = (0, 0.5, 0). On this structure r²SCAN's gap is 1.50 eV, and its least direct gap is 1.55 eV. Here k is in the reciprocal axes of the conventional cell."]}, "run_times": {"this_calculation": ["r²SCAN single point, 4 runs (16 atoms): from 13 s (18 k-points) to 33 s (96 k-points) on 4 vCPUs (AMD EPYC), summing to 94 s.", "r²SCAN relaxation (16 atoms, 24 k-points, 5 steps): 22 s on 4 vCPUs (AMD EPYC).", "HSEsol relaxation (16 atoms, 18 k-points, 5 steps): 4.4 min on 16 vCPUs (AMD EPYC).", "r²SCAN single point with band energies (16 atoms, 24 k-points, bands at 44 k-points): 15 s on 16 vCPUs (AMD EPYC).", "r²SCAN single point with band energies, 2 runs (16 atoms, 24 k-points): 16 s (bands at 7 k-points) and 19 s (bands at 8 k-points) on 4 vCPUs (AMD EPYC).", "HSEsol single point with band energies (16 atoms, 30 k-points, bands at 2 k-points): 2.1 min on 16 vCPUs (AMD EPYC).", "Together these used 2.0 vCPU-hours."]}}